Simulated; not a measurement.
{"formula": "Rb2VO(P2O7)", "space_group": "P2_12_12_1", "property": "surface energy and band edges", "of": {"face": "(0 1 1)", "termination": "O (out of 3 O), with 2 O (out of 3 O) at 0.42 Å and RbO at 0.62 Å beneath it as cut"}, "method": {"name": "r²SCAN+U (U = 1 eV on V) on a slab, with HSE06 for the band edges that are marked so", "program": "dft", "known_error": "Magnets with a gap are untested, and on ten faces of other crystals ionisation energies were on average 0.8 eV too low in r²SCAN and 0.4 eV off in HSE06, and up to 1.7 and 1.1 too low. No slab in those tests had a U."}, "notes": ["The slab was started in the crystal's magnetic order, and no other was tried at the face.", "The band edges are the crystal's own, and leave out the face's states in the gap.", "The moments are sizes, for each element's outermost atoms, however deep those lie. Each is within a sphere whose radius is about 0.4 of its atom's shortest bond, so a change in that bond at the face changes the value by that alone.", "The cut isn't flat, but goes round some atoms.", "The cut breaks 17.8 Rb–O (2.93 to 3.40 Å), 1.8 P–O (1.53 Å) and 1.8 V–O (1.99 Å) bonds per nm², for the two new faces together.", "In the slab's middle, the orbitals that have a U started from the crystal's own filling. Near its faces they went on from a thinner slab's, which had started from that too. The free atoms were slightly shaken. The outer ions' other fillings weren't searched, and one may lie lower.", "The slab is bare and stoichiometric. A learned potential (PET-OMat) chose its cut and starting positions, from which r²SCAN+U relaxed it, with its middle held. A reconstruction may have been missed.", "The remaining notes are on the crystal's structure and ground state.", "r²SCAN+U can choose the wrong magnetic order, or give one to a crystal that really has none.", "A U can give moments to a compound with one d electron that really has none, as it does the metal SrVO₃, and VO₂, whose ions really pair."], "caution": "Some of these results are doubtful; see the notes after them.", "values": {"surface_energy_J_per_m2": 0.7, "ionisation_energy_eV": 5.82, "electron_affinity_eV": 3.15, "ionisation_energy_hse06_eV": 6.93, "electron_affinity_hse06_eV": 2.56, "gap_at_face_eV": 1.26, "filled_surface_states_above_valence_top_eV": 1.4, "tensile_surface_stress_averaged_over_directions_N_per_m": 0.2, "outer_atoms_move_out_from_slab_middle_A": {"O": -1.92}, "moment_within_spheres_of_topmost_atoms_μB": {"V": 0.71}, "their_moment_within_spheres_in_the_crystal_μB": {"V": 0.71}}, "structure": {"cell": {"a": 7.078, "b": 9.113, "c": 12.975}, "sites": [["Rb", "4a", 0.2269, 0.1702, 0.4079], ["Rb", "4a", 0.2285, 0.6085, 0.5912], ["V", "4a", 0.2471, 0.2414, 0.8081], ["P", "4a", 0.0056, 0.0282, 0.6521], ["P", "4a", 0.088, 0.0118, 0.1627], ["O", "4a", 0.0104, 0.6591, 0.3197], ["O", "4a", 0.0289, 0.9248, 0.0712], ["O", "4a", 0.055, 0.5609, 0.9553], ["O", "4a", 0.0542, 0.1694, 0.7123], ["O", "4a", 0.0908, 0.9254, 0.2647], ["O", "4a", 0.1335, 0.4379, 0.7834], ["O", "4a", 0.1765, 0.195, 0.9204], ["O", "4a", 0.1954, 0.9299, 0.6494]], "relaxed_in": "r²SCAN+U (U = 1 eV on V)", "starting_structure": "a measured one from the Crystallography Open Database", "slab": {"atoms": 156, "thickness_A": 22.4, "surface_cell": {"a": 7.08, "b": 15.86, "gamma": 90.0}}}, "ground_state": {"method": "r²SCAN+U", "program": "dft", "energy_above_hull_meV_per_atom": 0, "magnetic_order": "ferromagnetic", "kind_of_order_is_decided_in_this_method": false}, "notes_on_the_results": {"notes": ["Relaxing moves O atoms by up to 2.6 Å, so the values are of a face that has rearranged, and may no longer end as it was cut.", "The face's states suggest that broken P–O bonds are left dangling, and a face that rebonds can have a far lower energy and other band edges.", "In HSE06 the crystal and the slab may have their open shells in different states, so its band edges are less sure.", "The remaining notes are on the crystal's structure and ground state.", "The magnetic order is undecided, since the lowest states are too close to rank with confidence."]}, "run_times": {"this_property": ["The learned potential PET-OMat, first guess at the structure, which DFT may not use (52 atoms): 17 s on 4 vCPUs (AMD EPYC).", "The learned potential PET-OMat, screening and relaxations of candidate slabs, 6 runs: from 7 s (at most 96 atoms) to 28 min (at most 200 atoms, 11 faces) on 16 vCPUs (AMD EPYC), summing to 45 min.", "r²SCAN+U relaxation in a fixed cell, 9 runs (spin-polarised): from 63 s (52 atoms, 18 k-points, 7 steps) to 16 min (156 atoms, 4 k-points, cell with vacuum, 8 steps) on 16 vCPUs, summing to 42 min.", "r²SCAN+U single point, 12 runs (spin-polarised): from 30 s (52 atoms, 24 k-points) to 3.3 min (104 atoms, 4 k-points, cell with vacuum) on 16 vCPUs, summing to 16 min.", "r²SCAN+U single point with band energies, 4 runs (spin-polarised): from 25 s (52 atoms, 12 k-points, bands at 1 k-point) to 22 min (156 atoms, 6 k-points, bands at 17 k-points, cell with vacuum) on 16 vCPUs, summing to 31 min.", "HSE06 single point with band energies (52 atoms, 12 k-points, bands at 1 k-point, spin-polarised): 93 s on 32 vCPUs (Intel Xeon).", "HSE06 single point (52 atoms, 4 k-points, spin-polarised, cell with vacuum): 23 min on 16 vCPUs (AMD EPYC).", "HSE06 single point, 2 runs (104 atoms, 2 k-points, spin-polarised, cell with vacuum): 81 to 98 min each on 32 vCPUs (Intel Xeon).", "Together these used 138 vCPU-hours.", "These runs were for 3 cuts of its faces together."]}}